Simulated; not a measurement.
{"formula": "PbBiPuO6", "space_group": "P-31c", "property": "refractive index and optical absorption", "method": {"name": "r²SCAN by independent particles, moved to HSE06's gap, without excitons, local fields, phonons or spin–orbit coupling", "program": "dft", "known_error": "We have no test on magnets, and in our tests on 54 other crystals with direct gaps over 1.2 eV, it missed the refractive index measured below the gap by 3% on average."}, "notes": ["Spin–orbit coupling, which is left out, splits a partly filled f shell, and may change the gap and this spectrum markedly.", "The onsets share the error of HSE06's gap. We have no test on such magnets, and in our tests on four magnetic dioxides of actinides HSE06 missed the measured gap by 0.3 eV on average.", "The remaining notes are on the crystal's structure and ground state.", "A partly filled 5f shell has several states in r²SCAN, and a calculation can end in one that is up to 0.1 eV per atom above the lowest, with another gap and another ranking of the magnetic orders.", "r²SCAN puts the filled 5f levels of plutonium too high and the empty ones too low, so the real gap may be much wider than r²SCAN's, as it was by 1.5 to 2 eV in our tests of three dioxides.", "With spin–orbit coupling a gap in r²SCAN is usually too narrow, so it needn't be nearer the real one than the gap without.", "r²SCAN can choose the wrong magnetic order, or give one to a crystal that really has none."], "caution": "Some of these results are doubtful; see the notes after them.", "structure": {"cell": {"a": 5.888, "c": 9.85}, "sites": [["Pb", "2b", 0, 0, 0], ["Bi", "2c", "1/3", "2/3", 0.25], ["Pu", "2d", "2/3", "1/3", 0.25], ["O", "12i", 0.042, 0.3853, 0.6386]], "relaxed_in": "r²SCAN", "starting_structure": "a calculated one from the Alexandria database"}, "values": {"refractive_index_at_long_wavelengths": 2.51, "electronic_permittivity": 6.3, "refractive_index_at_589_nm": 2.8, "refractive_index_at_589_nm_by_polarisation": {"across c": 2.91, "along c": 2.56}, "birefringence_at_long_wavelengths": 0.273, "birefringence_at_589_nm": 0.354, "abbe_number": null, "onset_of_direct_absorption_at_1_per_μm_eV": 2.53, "onset_above_band_gap_eV": 0.06, "onset_of_direct_absorption_at_10_per_μm_eV": 2.66, "direct_absorption_at_589_nm_per_μm": 0, "efficiency_of_an_ideal_solar_cell_0.5_μm_thick_by_direct_absorption_percent": 11.8}, "ground_state": {"method": "r²SCAN", "program": "dft", "energy_above_hull_meV_per_atom": 92, "magnetic_order": "antiferromagnetic"}, "notes_on_the_results": {"notes": ["Every transition is moved up by 0.83 eV, which makes the least direct gap 2.49 eV, as in HSE06. The band gap in HSE06 is 2.46 eV, and without phonons nothing is absorbed between the two.", "The transition across r²SCAN's least direct gap is forbidden or nearly so: its Kane energy 2|p|²/m is under 0.01 eV. No transition at that point up to 3.0 eV higher has a mean Kane energy of 1 eV.", "The polarisations' onsets lie close together: their spread, from where one reaches 1 per μm to where all do, is 0.05 eV.", "Up to 9 eV, the mean ε₂, smoothed by 0.1 eV, has peaks of 4.9 at 2.9 eV, 7.7 at 3.7 eV, 6.6 at 6.0 eV and 8.2 at 7.0 eV.", "The mean index rises by 0.5443 from 656 to 486 nm, for an Abbe number of 3.3, which doesn't count, since the crystal absorbs at or near those wavelengths.", "Sunlight (AM1.5G) offers 6.7 mA/cm² above the band gap of 2.46 eV, of which a film 500 nm thick on a mirror, with no reflection at its front, absorbs 5.9. With only the radiative loss of a perfect absorber with that gap, a film's efficiency would be 11.8%.", "In a magnet one shift for all transitions is crude, and those within an ion's own shell, which colour many such crystals, are missing. With Pb, Bi and Pu, spin–orbit coupling could lower the edge by anything from almost nothing to about 1.2 eV, and no value from this spectrum is corrected for that. If p, d or f levels of Pb, Bi and Pu form a band edge, spin–orbit coupling mixes them, which can brighten a weak or forbidden transition, though not one that parity forbids. r²SCAN misplaces the f levels of Pu, so the transitions from or to them are unreliable.", "The order of its spins splits polarisations that the given structure makes alike, so the spread of the onsets is unsure, and the birefringence may owe something to that order.", "The remaining notes are on the crystal's structure and ground state.", "The ground state's moments on plutonium are the spins alone, without the orbital moments that spin–orbit coupling brings. The real moments on plutonium, and their order, may be quite different, or they may vanish.", "The ground state's band edges weren't searched for again with spin–orbit coupling, so its gap with that may be too wide."]}, "run_times": {"this_property": ["HSE06 single point with band energies, 2 runs (36 atoms, 12 k-points, bands at 7 k-points, spin-polarised): 11 to 20 min each on 32 vCPUs (Intel Xeon).", "PBEsol+U single point, 2 runs (36 atoms, 4 k-points, spin-polarised): 72 to 88 s each on 4 vCPUs (Intel Xeon).", "PBEsol+U search for the lowest filling of the orbitals (36 atoms, 4 k-points, spin-polarised, light settings): 51 s on 4 vCPUs (Intel Xeon).", "r²SCAN single point with independent-particle optics, 2 runs (36 atoms, 96 k-points, spin-polarised): 4.2 min (1 k-point for the optics, 102 empty bands) and 1.9 h (168 empty bands, k·p interpolation between the k-points) on 16 vCPUs (Intel Xeon).", "Together these used 48 vCPU-hours."]}}